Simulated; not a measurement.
{"property": "core-level binding energies and their shifts (XPS)", "surface": "bare monoclinic HfO₂(001)", "species": "pyridine (pyridine), adsorbed whole. Its N is bonded to 1 Hf of the surface. Within the slab 1 Hf–O bond opened and 1 Hf–O bond formed.", "structure_from": "r²SCAN+rVV10 in our DFT code relaxed it, after a search with a learned potential. It's the lowest structure found in which the adsorbate stays whole, and its reactions, which may lead lower, weren't searched for. In that functional it lies at -2.17 eV from the clean slab and the free adsorbate.", "series": ["Core levels after adsorption of pyridine on bare HfO₂, changing its form and face", "Core levels after adsorption of pyridine on monoclinic HfO₂(001), changing how the surface is ended"], "slab": "The slab was cut from the bulk crystal, with 4 trilayers, of which the lowest is held. Its back is bare and relaxed. Here its cell has 64 O, 32 Hf, 5 C, N and 5 H in all, on 1.06 nm², which makes 0.95 of the added species per nm². The clean face is metastable, as a rearranged form of a slab of 96 atoms lies about 0.4 eV lower in r²SCAN+rVV10.", "definition": "A binding energy is the energy that takes one electron out of that atom's core shell, with the other electrons relaxed and the nuclei held, as in the main line of an X-ray photoelectron spectrum (XPS). It counts from the clean face's vacuum level, with the substrate's own lines held where they are on the clean face, as spectra are aligned in practice. A measured spectrum counts from the sample's Fermi level, and so lies several eV lower, so it's the distances between the lines here, the substrate's included, that compare with one. A shift is this line less the other, so that a positive one is a higher binding energy. Its initial-state part is the change in the depth of the shell's Kohn–Sham level without a hole, and its final-state part is the rest, which is negative where the hole is better screened. Satellites, multiplets and vibrations are left out.", "method": "Plane-wave PAW DFT in VASP 6.6.1, in r²SCAN, HSE06 and PBEsol, all on that one structure, with a cutoff of 450 eV, real-space projectors, Gaussian smearing of 0.05 eV, the Γ point, and the Coulomb kernel cut off across the vacuum. The PAW files are O, Hf_sv_GW, C, N_GW and H. Each energy is the difference of two self-consistent total energies, with and without the hole (ΔSCF). The hole is spherical and has no spin, and the rest of the core is frozen. The runs have no spin. The electron leaves the slab. Our own classical correction turns the thin slab, with a hole in every cell, into a thick solid with one hole. It treats the hole as a charge in a layered dielectric (after Komsa and Pasquarello, Phys. Rev. Lett. 110, 095505, 2013), whose permittivity is the slab's own answer to a field in r²SCAN. With a hole the bands' fillings are held, with few or no empty bands, so VASP's warnings of too few bands and of their order are expected. The energy is minimised until a step gains under 3 meV, or for at most 16 steps (twice, if those still gain over 30), in PBEsol from the ground state's orbitals, and then in each other functional from the last one's. That aims at the state which grows out of the ground state, though where the hole pulls an empty level down, electrons can drift into it. Charges are Bader's, from critic2, and count the hole's own. They're only a rough guide to a shift, since a hole makes its atom's basin swell, and the border between two atoms of one element moves easily. So a species' gain of Bader electrons overstates what the hole draws from the slab, most of all where its atom is bonded to the surface. A bond here is a distance within about 0.4 Å of the sum of two covalent radii.", "scale": "The calculation gives only differences, so each functional is made to match one measured line of each element, which no shift depends on: N 1s at 405.52 eV in NH3 gas (as given by Jana and Herbert, 2023); C 1s at 290.84 eV in CH4 gas (as given by Wang and Chong, 2025); Hf 4f7/2 at 14.2 eV from the Fermi level in hafnium (as given by the X-Ray Data Booklet), with HSE06 made to match r²SCAN on HfCl4 gas instead; O 1s at 539.9 eV in H2O gas (as given by Ozaki et al., 2016). ", "known_errors": "Our lab check was on OH, water and small molecules on oxides, half of them on TiO₂. r²SCAN missed 14 measured shifts between two lines of one element in one sample by 0.30 eV on average, or 11% of their mean size (HSE06 by 0.31 eV and PBEsol by 0.29 eV), and by 1.1 at most, and had the right sign in 14 of the 14 of 0.2 eV or more. It missed 4 distances between lines of unlike elements by 0.34 eV on average, or 0.16% (HSE06 by 0.26 eV and PBEsol by 0.53 eV), and by 0.5 at most. That met our own marks. It had no case like this one, with such a species on this sort of substrate, so these values' errors may be larger. A transition metal's own line in a compound is less sure: r²SCAN missed 6 measured shifts of Ti, Cr, Fe and Co between gases by 0.45 eV on average, or 18% (HSE06 by 0.30 eV). The scale of Hf is set in a metallic crystal, and carries over to other materials less well. On such scales r²SCAN's binding energies of gases were off from measurements by -0.1 to +0.1 eV for Sn, -1.2 to -0.3 eV for Ti, -1.1 to -0.3 eV for Cr, +0.3 to +0.4 eV for Fe and +0.2 to +0.9 eV for Co (at most 0.3%), and no other element was tested. A distance between such a line and another element's has that error too, and shifts between like compounds should be surer. On the molecules by which we chose the PAW files, r²SCAN's shifts differed on average from those of all-electron PySCF, whose whole core relaxes, by 0.04 eV for N (1%; 8 molecules; 0.02 eV in the final-state part alone), 0.05 eV for C (1%; 10 molecules; 0.03 eV in the final-state part alone), 0.04 eV for Hf (2%; 3 molecules; 0.25 eV in the final-state part alone) and 0.03 eV for O (2%; 8 molecules; 0.05 eV in the final-state part alone). In tests on a few insulators and semiconductors, a line moved by 0.03 eV on average and 0.16 at most with the holes twice as far apart, at the same coverage (21 holes, in PBEsol); by 0.03 eV on average and 0.10 at most with a thicker slab (9 holes, in PBEsol); by 0.01 eV on average and 0.08 at most with a finer k-mesh (15 holes, in PBEsol); by 0.03 eV on average and 0.13 at most with a cutoff of 600 eV and exact projectors (9 holes, in r²SCAN). Between our thin slabs of one compound, the distance of the substrate's own lines from each other varies by up to about 0.4 eV (0.7 in SrTiO₃). No shift of a surface species from a free molecule was checked against measurements, and such a one also has the error of the face's vacuum level. The lines are for this coverage, and include the field of the species in the other cells. In three PBEsol tests outside metals, a quarter of the coverage moved a line by 0.14 to 0.37 eV, or 14 to 27% of the species' change to the vacuum level. A line also depends on its structure: bonds 0.02 Å shorter moved one molecule's Hf 4f by 0.22 eV.", "substrate": {"about": "Its own lines are of a hole on one atom near the clean slab's middle, which is only 5 Å under its outermost atoms, moved by their initial-state shifts to the mean of that element's atoms there.", "binding_energy_eV": {"Hf 4f7/2": {"r²SCAN": 22.11, "HSE06": 22.1, "PBEsol": 21.76}, "O 1s": {"r²SCAN": 536.05, "HSE06": 536.04, "PBEsol": 536.18}}, "standard_deviation_of_those_atoms'_levels_in_r²SCAN_eV": {"Hf": 0.02, "O": 0.19}, "electronic_permittivity_in_the_slab's_middle_in_r²SCAN": 4.2, "change_of_the_vacuum_level_from_the_clean_face's_in_r²SCAN_eV": -1.1}, "lines": [{"line": "N 1s", "atom": "N1", "which_is": "N in pyridine, bonded to 2 C, and to Hf of the surface", "atoms_like_it_with_itself": 1, "bond_lengths_ang": {"C": [1.34, 1.35], "surface Hf": [2.28]}, "height_over_the_clean_face's_outermost_heavy_atom_ang": 1.1, "binding_energy_eV": {"r²SCAN": 405.78, "HSE06": 405.87, "PBEsol": 405.81}, "shifts": [{"from": "free pyridine's N bonded to 2 C", "eV": {"r²SCAN": 1.2, "HSE06": 1.26, "PBEsol": 1.13}, "initial-state_part_in_r²SCAN_eV": 2.64, "final-state_part_in_r²SCAN_eV": -1.44}], "in_r²SCAN": {"bader_charge_without_and_with_the_hole_e": [-1.41, -1.24], "species'_gain_of_bader_electrons_with_the_hole": 0.2, "correction_for_the_hole's_images_already_included_eV": 3.36}}, {"line": "C 1s", "atom": "C2", "which_is": "C in pyridine, bonded to H, N and C", "atoms_like_it_with_itself": 2, "bond_lengths_ang": {"H": [1.09], "N": [1.35], "C": [1.38]}, "height_over_the_clean_face's_outermost_heavy_atom_ang": 1.4, "binding_energy_eV": {"r²SCAN": 291.77, "HSE06": 291.88, "PBEsol": 291.76}, "shifts": [{"from": "free pyridine's C bonded to H, N and C", "eV": {"r²SCAN": 0.44, "HSE06": 0.48, "PBEsol": 0.36}, "initial-state_part_in_r²SCAN_eV": 1.76, "final-state_part_in_r²SCAN_eV": -1.32}], "in_r²SCAN": {"bader_charge_without_and_with_the_hole_e": [0.41, -0.7], "species'_gain_of_bader_electrons_with_the_hole": 0.15, "range_of_the_like_atoms'_initial-state_shifts_from_this_one_eV": [0.0, 0.19], "correction_for_the_hole's_images_already_included_eV": 3.4}}, {"line": "C 1s", "atom": "C3", "which_is": "C in pyridine, bonded to H and 2 C", "atoms_like_it_with_itself": 3, "bond_lengths_ang": {"H": [1.08], "C": [1.38, 1.39]}, "height_over_the_clean_face's_outermost_heavy_atom_ang": 2.8, "binding_energy_eV": {"r²SCAN": 291.14, "HSE06": 291.2, "PBEsol": 291.18}, "shifts": [{"from": "free pyridine's C bonded to H and 2 C (the one at 290.70 eV in r²SCAN, 1.39 and 1.39 Å from its heavy neighbours)", "eV": {"r²SCAN": 0.44, "HSE06": 0.46, "PBEsol": 0.37}, "initial-state_part_in_r²SCAN_eV": 1.55, "final-state_part_in_r²SCAN_eV": -1.11}], "in_r²SCAN": {"bader_charge_without_and_with_the_hole_e": [0.12, -1.23], "species'_gain_of_bader_electrons_with_the_hole": 0.13, "range_of_the_like_atoms'_initial-state_shifts_from_this_one_eV": [-0.02, 0.3], "correction_for_the_hole's_images_already_included_eV": 3.5}}, {"line": "Hf 4f7/2", "atom": "Hf4", "which_is": "surface Hf bonded to 4 O, and to N of the species", "atoms_like_it_with_itself": 1, "bond_lengths_ang": {"O": [1.91, 1.94, 2.03, 2.13], "species N": [2.28]}, "height_over_the_clean_face's_outermost_heavy_atom_ang": -0.8, "binding_energy_eV": {"r²SCAN": 22.19, "HSE06": 22.18, "PBEsol": 21.86}, "shifts": [{"from": "the substrate's own line", "eV": {"r²SCAN": 0.07, "HSE06": 0.08, "PBEsol": 0.1}, "initial-state_part_in_r²SCAN_eV": -0.15, "final-state_part_in_r²SCAN_eV": 0.22}], "in_r²SCAN": {"bader_charge_without_and_with_the_hole_e": [2.54, 2.69], "correction_for_the_hole's_images_already_included_eV": 2.99}}, {"line": "O 1s", "atom": "O5", "which_is": "surface O bonded to 2 Hf", "atoms_like_it_with_itself": 1, "bond_lengths_ang": {"Hf": [1.94, 2.01]}, "height_over_the_clean_face's_outermost_heavy_atom_ang": 0.0, "binding_energy_eV": {"r²SCAN": 534.92, "HSE06": 534.86, "PBEsol": 535.1}, "shifts": [{"from": "the substrate's own line", "eV": {"r²SCAN": -1.13, "HSE06": -1.18, "PBEsol": -1.08}, "initial-state_part_in_r²SCAN_eV": -1.15, "final-state_part_in_r²SCAN_eV": 0.02}], "in_r²SCAN": {"bader_charge_without_and_with_the_hole_e": [-1.24, -0.74], "correction_for_the_hole's_images_already_included_eV": 3.01}}, {"line": "Hf 4f7/2", "atom": "Hf6", "which_is": "surface Hf bonded to 6 O", "atoms_like_it_with_itself": 1, "bond_lengths_ang": {"O": [2.01, 2.07, 2.14, 2.14, 2.15, 2.28]}, "height_over_the_clean_face's_outermost_heavy_atom_ang": -0.8, "binding_energy_eV": {"r²SCAN": 21.91, "HSE06": 21.89, "PBEsol": 21.59}, "shifts": [{"from": "the substrate's own line", "eV": {"r²SCAN": -0.2, "HSE06": -0.21, "PBEsol": -0.17}, "initial-state_part_in_r²SCAN_eV": -0.34, "final-state_part_in_r²SCAN_eV": 0.14}], "in_r²SCAN": {"bader_charge_without_and_with_the_hole_e": [2.64, 2.77], "correction_for_the_hole's_images_already_included_eV": 2.95}}], "agreement_of_the_functionals": {"shifts_whose_sign_they_agree_on": 5, "shifts_whose_sign_they_disagree_on": 0, "other_shifts_within_0.1_eV_of_zero_in_one_or_more": 1, "their_mean_span": "0.08 eV, or 14% of the shifts' mean size"}, "clean_face's_top_atoms'_binding_energies_in_r²SCAN_eV": ["O bonded to 2 Hf, 0.3 Å deep: 535.15", "Hf bonded to 5 O, 0.9 Å deep: 22.14", "Hf bonded to 6 O, 1.1 Å deep: 21.97", "O bonded to 3 Hf, 1.7 Å deep: 536.33", "O bonded to 4 Hf, 2.0 Å deep: 536.36", "O bonded to 4 Hf, 2.6 Å deep: 536.13"], "structure": {"about": "In Å, with z along the outward normal. The atoms with lines are numbered, and the rest of the species and the slab's nearest atoms follow.", "cell_ang": [[10.179, 0.0, 0.0], [0.0, 10.368, 0.0], [0.0, 0.0, 24.0]], "atoms": ["N1 0.00 0.00 0.00", "C2 0.08 -1.29 0.37", "C3 1.56 0.57 1.71", "Hf4 -0.98 0.80 -1.90", "O5 2.76 -0.75 -1.09", "Hf6 4.19 0.44 -1.85", "C 1.65 -0.76 2.09", "C 0.72 0.91 0.67", "C 0.89 -1.70 1.41", "H 2.31 -1.06 2.89", "H 2.14 1.34 2.20", "H 0.60 1.95 0.37", "H -0.53 -2.00 -0.18", "H 0.93 -2.75 1.67", "O -2.12 2.02 -0.97", "O 0.49 1.85 -2.61", "Hf 2.47 -2.27 -2.26", "O -1.42 -0.94 -2.86", "O 3.18 2.05 -1.04", "O -1.89 1.60 -3.65", "O 5.55 1.87 -2.69", "O 5.94 -0.70 -1.39", "O 3.85 -1.04 -3.38", "O -1.93 6.97 -1.04", "O 3.19 1.50 -3.61", "O 0.64 7.17 -2.52", "O 3.34 -3.68 -1.09", "O 0.78 4.48 -1.30", "Hf 1.99 3.14 -2.16", "Hf -0.66 5.77 -1.98", "O 1.35 -1.21 -3.89", "Hf -3.06 -2.07 -2.17", "Hf -3.20 3.17 -2.21", "Hf -0.32 2.68 -4.53", "Hf 4.72 2.63 -4.48", "Hf 2.55 0.04 -4.90", "Hf -2.60 0.10 -4.93"]}, "run_times": ["the ground state of a slab in VASP, in PBEsol and then r²SCAN and then HSE06, with its answer to a field (107 atoms): 2,436 s on 16 vCPUs (AMD EPYC).", "a core hole of a slab in VASP, in PBEsol and then r²SCAN and then HSE06, 6 runs (107 atoms): 1,198 to 1,754 s each on 16 vCPUs (AMD EPYC, Intel Xeon)."]}